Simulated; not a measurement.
{"material": "amorphous SiO₂/largely crystalline HfO₂ with an oxide layer of 75% Ta and 25% Gd", "family": "dipole layers between amorphous silica and largely crystalline hafnia", "design": {"dopant": "Gd", "codopant": "Ta", "share": 75}, "added_cations_1e14_per_cm2": {"Gd": 1.81, "Ta": 5.44}, "method": "Learned potentials made this structure. NEP89 quenched the two films, and PET-MAD relaxed them, and then, with every mass set to 25 u, melted the middle of the stack at 5000 K, held it at 3200 K for 4.5 ps, cooled it to 1400 K in 9 ps and then to 100 K, and relaxed it. r²SCAN in VASP at 420 eV (PAW, Γ point, dipole correction) then relaxed it for up to 12 steps, towards 0.12 eV/Å. Atoms tagged 0 stayed where the potentials put them, and those tagged 2 moved as one body. A threshold shift is the vacuum step of a blank, which is the same stack with a layer of HfO₂, less this stack's. The learned potential is poor for open 4f shells, so it melted Y in place of Gd, and only the DFT relaxation tells the two apart. There Gd is trivalent, with its 4f electrons held in the core, so their levels are left out of the gap. Our DFT code has no PAW file of Eu, Gd or Yb with 4f in the core, so VASP calculated these cells. The undoped ones are our DFT code's.", "check_against_measurements": "This method missed its check: for six elements, differences between mean shifts were 0.32 V off, where 0.25 was allowed and predicting no change gives 0.44. That supports a large change's direction, and not its size. The other quantities are unchecked. Measured with Gd alone, in other stacks: about −0.35 V from a cap of unknown dose, though +0.11 V without the gate's silicon overlayer (Caraveo-Frescas et al., Applied Physics Letters, 2012).", "limits": "There is no silicon channel, gate metal or fixed charge, and the layer was put at the interface by hand. The potentials have no explicit long-range electrostatics. PET-MAD's energies favour large dipoles more than r²SCAN's do, so it probably exaggerates differences between layers. The slab's free faces can set its gap. The melt's height is fixed by an assumed volume for each oxide, which the added thickness mostly repeats.", "note": "This is one small glass. Its step scatters from glass to glass by 0.6 to 1.2 V, depending on the layer, so only the mean of many is a prediction. A state's shares are of its weight inside VASP's PAW spheres, and another division would give other shares.", "zero_of_the_shifts": "The blank only adds HfO₂ to HfO₂, which should shift nothing, yet its vacuum step lies 0.26 ± 0.05 V from that of the stack with no layer, for an unknown cause. So the zero of these shifts is unsure by about that much, and those from the blank were mostly more negative than the measured ones. This layer's mean shift is negative from the blank and positive from the stack with no layer, so the calculation doesn't show which way it moves a threshold.", "threshold_shift_of_all_cells_V": {"mean": -0.2, "standard_error": 0.069, "cells": 125, "mean_from_the_stack_with_no_layer": 0.067}, "r2SCAN": {"vacuum_step_hafnia_less_silica_eV": -1.253, "slab_gap_eV": 3.88, "highest_filled_state_shares": {"Si": 0.0, "O": 0.92, "Hf": 0.06, "Ta": 0.02, "Gd": 0.0}, "lowest_empty_state_shares": {"Si": 0.0, "O": 0.12, "Hf": 0.05, "Ta": 0.82, "Gd": 0.01}, "threshold_shift_V": -0.352, "largest_force_left_eV_per_angstrom": 0.421, "dopants": {"Gd": {"effective_coordination_number": 4.87, "oxygen_bond_angstrom": 2.228, "share_of_its_oxygens_on_Si": 0.22, "share_of_its_oxygens_on_Hf": 0.44}, "Ta": {"effective_coordination_number": 4.55, "oxygen_bond_angstrom": 1.901, "share_of_its_oxygens_on_Si": 0.22, "share_of_its_oxygens_on_Hf": 0.39}}, "Si_O_Si_bridges": 45, "oxygens_on_one_Si": 6, "O_O_bonds": 0}, "structure_from_the_learned_potentials": {"cell_angstrom": [10.5, 10.5, 30.0], "elements": "Si Si O O Si O O Si O Si Si Si O O O O Si Si O O O O Si O O O O O Si O Si O O O O O Si O Si O Si O O O O O O O O O Si O Si Si Si Si O Si O O O O O Si Si O O O O O O Si O Hf O Hf O O O O O O O O O Hf O Hf Hf O O O O O O Hf Hf O Hf Hf O O O O O O Hf Hf O Hf Hf Hf O O Hf O Hf O O Hf O Hf O O Hf Hf O Hf O O O O O O Hf O O O O Hf O Hf O O O O O Ta Ta O O O O O O O Ta O O Ta Gd Gd O O O Ta O Ta O O", "tags": "01100001000110100010110101011010010101101011100000010111000111101101010122212111112121121221121211112112222111212221222222221211222111221122111111111111111111111111111111", "positions_angstrom": [[4.136, 7.156, 6.492], [6.592, 9.416, 11.577], [8.262, 2.587, 11.596], [8.192, 3.64, 8.81], [0.783, 10.255, 6.144], [3.46, 0.611, 9.176], [5.888, 6.121, 8.711], [4.386, 6.245, 11.857], [10.328, 5.417, 8.089], [1.398, 2.364, 6.637], [1.23, 7.497, 6.063], [9.738, 7.001, 13.678], [7.26, 8.124, 10.77], [1.045, 3.868, 6.213], [2.582, 3.213, 10.364], [9.166, 0.664, 9.009], [3.33, 0.616, 7.569], [4.938, 7.411, 9.107], [5.396, 6.346, 13.092], [4.761, 0.127, 7.029], [7.561, 0.122, 11.971], [0.433, 6.32, 12.813], [5.347, 4.935, 7.688], [3.283, 1.041, 11.684], [4.253, 4.158, 8.598], [5.961, 8.861, 12.938], [7.31, 9.97, 7.245], [1.271, 6.628, 10.166], [8.379, 6.918, 10.909], [4.71, 5.647, 6.373], [8.643, 3.688, 10.402], [0.608, 2.029, 8.018], [0.932, 1.259, 5.508], [0.995, 1.038, 10.399], [3.703, 7.352, 8.051], [4.538, 4.772, 11.194], [5.804, 9.42, 7.313], [5.085, 2.332, 10.312], [0.466, 9.691, 13.01], [8.168, 1.87, 6.863], [10.402, 1.697, 9.41], [9.794, 10.191, 6.74], [9.959, 0.323, 12.44], [5.396, 10.19, 10.798], [2.863, 6.571, 12.307], [0.265, 6.257, 5.62], [1.03, 7.616, 7.692], [5.348, 8.243, 6.245], [2.071, 10.156, 7.162], [5.714, 8.797, 8.817], [7.937, 3.423, 7.237], [10.163, 3.142, 10.145], [8.584, 0.428, 7.487], [2.01, 1.976, 11.241], [4.132, 3.651, 10.122], [1.436, 7.059, 11.744], [6.418, 3.913, 7.06], [10.377, 4.962, 6.526], [2.784, 7.264, 5.635], [4.573, 7.338, 10.656], [1.13, 8.675, 11.902], [8.294, 5.25, 10.821], [2.982, 3.549, 14.864], [0.256, 6.779, 8.857], [4.389, 0.864, 10.491], [8.566, 7.116, 12.553], [2.973, 2.084, 6.939], [9.422, 7.318, 9.687], [0.846, 8.879, 5.293], [0.729, 2.15, 15.475], [8.918, 4.305, 6.282], [8.558, 1.236, 12.585], [3.456, 0.264, 24.643], [10.076, 7.262, 23.18], [5.942, 2.013, 22.88], [8.508, 5.436, 20.571], [5.94, 5.512, 22.887], [4.585, 7.31, 21.027], [4.444, 2.0, 19.203], [7.288, 0.35, 20.791], [9.799, 3.723, 21.012], [4.838, 8.492, 15.359], [0.691, 9.011, 22.887], [6.988, 5.434, 18.487], [0.689, 5.513, 22.893], [0.416, 7.338, 19.48], [6.979, 2.059, 18.914], [2.163, 2.013, 24.272], [5.836, 0.429, 19.313], [8.705, 3.761, 24.648], [8.666, 2.018, 22.684], [8.485, 7.251, 17.542], [9.787, 0.387, 20.917], [3.418, 2.02, 22.688], [6.671, 9.028, 19.162], [10.076, 3.762, 23.177], [3.018, 1.987, 20.568], [9.992, 0.157, 17.215], [0.56, 3.659, 19.099], [8.398, 2.094, 20.517], [5.941, 9.012, 22.884], [2.168, 6.308, 18.83], [9.667, 2.176, 18.903], [3.417, 9.01, 22.691], [3.454, 3.762, 24.646], [8.663, 5.511, 22.691], [2.162, 5.511, 24.276], [3.077, 9.002, 20.604], [5.369, 0.202, 17.291], [8.232, 9.01, 20.606], [2.162, 9.011, 24.275], [0.374, 0.265, 19.166], [8.705, 0.265, 24.638], [8.703, 7.262, 24.65], [7.411, 9.011, 24.272], [9.71, 7.233, 21.1], [10.079, 0.263, 23.171], [6.264, 3.761, 24.697], [3.413, 5.511, 22.69], [7.413, 2.013, 24.268], [3.453, 7.261, 24.645], [4.829, 0.263, 23.173], [6.266, 0.264, 24.697], [1.013, 3.761, 24.703], [3.173, 5.61, 20.613], [7.411, 5.511, 24.275], [7.233, 3.868, 20.637], [5.647, 3.72, 19.218], [1.016, 0.263, 24.698], [1.013, 7.264, 24.707], [6.263, 7.263, 24.7], [2.001, 0.214, 20.832], [4.554, 0.077, 20.908], [4.089, 8.312, 18.706], [4.825, 3.762, 23.172], [8.665, 9.008, 22.689], [4.516, 3.792, 21.023], [1.672, 9.017, 19.04], [0.691, 2.014, 22.884], [4.826, 7.26, 23.174], [8.772, 4.013, 16.721], [5.805, 7.16, 19.325], [7.27, 7.099, 20.697], [1.917, 7.303, 21.002], [0.748, 7.574, 17.181], [4.573, 5.524, 19.166], [1.436, 2.524, 12.657], [4.228, 10.146, 16.001], [6.213, 7.65, 14.385], [8.457, 1.621, 14.144], [3.336, 6.352, 16.334], [2.65, 9.494, 16.652], [10.241, 8.58, 14.056], [1.733, 4.06, 17.45], [9.303, 6.368, 15.089], [3.78, 1.055, 14.902], [2.589, 7.667, 17.502], [9.632, 8.957, 19.202], [2.004, 3.912, 20.496], [7.991, 5.702, 16.684], [9.204, 1.965, 16.164], [9.507, 8.698, 16.345], [4.768, 3.758, 17.237], [7.644, 8.559, 15.074], [1.566, 10.493, 13.883], [3.25, 4.428, 16.476], [6.53, 6.045, 15.555], [2.049, 1.852, 14.312], [9.999, 5.488, 19.142], [1.651, 1.867, 19.015]]}, "structure_after_r2SCAN": {"cell_angstrom": [10.5, 10.5, 30.0], "elements": "Si Si O O Si O O Si O Si Si Si O O O O Si Si O O O O Si O O O O O Si O Si O O O O O Si O Si O Si O O O O O O O O O Si O Si Si Si Si O Si O O O O O Si Si O O O O O O Si O Hf O Hf O O O O O O O O O Hf O Hf Hf O O O O O O Hf Hf O Hf Hf O O O O O O Hf Hf O Hf Hf Hf O O Hf O Hf O O Hf O Hf O O Hf Hf O Hf O O O O O O Hf O O O O Hf O Hf O O O O O Ta Ta O O O O O O O Ta O O Ta Gd Gd O O O Ta O Ta O O", "tags": "01100001000110100010110101011010010101101011100000010111000111101101010122212111112121121221121211112112222111212221222222221211222111221122111111111111111111111111111111", "positions_angstrom": [[4.136, 7.156, 6.492], [6.57, 9.34, 11.454], [8.227, 2.563, 11.523], [8.192, 3.64, 8.81], [0.783, 10.255, 6.144], [3.46, 0.611, 9.176], [5.888, 6.121, 8.711], [4.323, 6.209, 11.818], [10.328, 5.417, 8.089], [1.398, 2.364, 6.637], [1.23, 7.497, 6.063], [9.656, 6.997, 13.602], [7.162, 8.02, 10.64], [1.045, 3.868, 6.213], [2.551, 3.174, 10.294], [9.166, 0.664, 9.009], [3.33, 0.616, 7.569], [4.938, 7.411, 9.107], [5.379, 6.302, 13.014], [4.761, 0.127, 7.029], [7.578, 0.068, 11.61], [0.401, 6.292, 12.837], [5.347, 4.935, 7.688], [3.215, 1.062, 11.698], [4.253, 4.158, 8.598], [6.124, 8.822, 12.896], [7.31, 9.97, 7.245], [1.238, 6.598, 10.18], [8.352, 6.901, 10.811], [4.71, 5.647, 6.373], [8.656, 3.675, 10.379], [0.608, 2.029, 8.018], [0.932, 1.259, 5.508], [0.979, 0.972, 10.356], [3.703, 7.352, 8.051], [4.468, 4.734, 11.18], [5.804, 9.42, 7.313], [5.06, 2.295, 10.333], [0.396, 9.67, 12.981], [8.168, 1.87, 6.863], [10.398, 1.678, 9.395], [9.794, 10.191, 6.74], [9.888, 0.28, 12.377], [5.255, 10.098, 10.86], [2.827, 6.554, 12.322], [0.265, 6.257, 5.62], [1.03, 7.616, 7.692], [5.348, 8.243, 6.245], [2.071, 10.156, 7.162], [5.714, 8.797, 8.817], [7.937, 3.423, 7.237], [10.177, 3.12, 10.145], [8.584, 0.428, 7.487], [1.947, 1.965, 11.186], [4.105, 3.61, 10.101], [1.398, 7.029, 11.756], [6.418, 3.913, 7.06], [10.377, 4.962, 6.526], [2.784, 7.264, 5.635], [4.506, 7.315, 10.634], [1.088, 8.641, 11.905], [8.324, 5.235, 10.789], [2.709, 3.662, 14.678], [0.256, 6.779, 8.857], [4.336, 0.836, 10.523], [8.583, 7.188, 12.409], [2.973, 2.084, 6.939], [9.404, 7.335, 9.622], [0.846, 8.879, 5.293], [0.461, 2.187, 15.329], [8.918, 4.305, 6.282], [8.462, 1.151, 12.424], [3.034, 0.12, 24.306], [9.654, 7.117, 22.843], [5.52, 1.868, 22.542], [8.15, 5.295, 20.233], [5.517, 5.367, 22.55], [4.185, 7.156, 20.729], [4.133, 1.833, 18.897], [6.939, 0.18, 20.474], [9.411, 3.557, 20.708], [4.456, 8.476, 14.983], [0.268, 8.866, 22.55], [6.782, 5.338, 18.32], [0.266, 5.368, 22.556], [0.05, 7.2, 19.086], [6.642, 1.896, 18.635], [1.741, 1.868, 23.934], [5.506, 0.246, 19.032], [8.282, 3.616, 24.311], [8.243, 1.873, 22.347], [8.578, 7.005, 17.559], [9.423, 0.237, 20.657], [2.996, 1.875, 22.35], [6.393, 8.843, 18.849], [9.653, 3.618, 22.84], [2.693, 1.871, 20.246], [9.885, 0.138, 16.979], [0.238, 3.493, 18.802], [8.04, 1.943, 20.221], [5.518, 8.867, 22.547], [1.907, 6.282, 18.514], [9.338, 2.009, 18.644], [2.994, 8.866, 22.354], [3.032, 3.617, 24.309], [8.24, 5.367, 22.354], [1.74, 5.366, 23.939], [2.7, 8.862, 20.307], [5.234, 0.037, 16.993], [7.913, 8.853, 20.278], [1.739, 8.866, 23.938], [0.098, 0.154, 18.96], [8.282, 0.12, 24.301], [8.281, 7.118, 24.313], [6.988, 8.866, 23.935], [9.328, 7.138, 20.72], [9.656, 0.118, 22.834], [5.841, 3.616, 24.36], [2.991, 5.367, 22.353], [6.99, 1.868, 23.931], [3.031, 7.117, 24.308], [4.406, 0.118, 22.836], [5.843, 0.12, 24.36], [0.591, 3.616, 24.366], [2.78, 5.493, 20.28], [6.988, 5.366, 23.938], [6.882, 3.715, 20.352], [5.323, 3.549, 18.95], [0.593, 0.119, 24.361], [0.591, 7.12, 24.37], [5.84, 7.118, 24.363], [1.642, 0.098, 20.517], [4.186, -0.081, 20.6], [3.818, 8.275, 18.497], [4.403, 3.617, 22.835], [8.242, 8.864, 22.352], [4.13, 3.625, 20.696], [1.341, 8.894, 18.745], [0.268, 1.869, 22.547], [4.403, 7.115, 22.837], [8.666, 3.958, 16.616], [5.455, 7.029, 19.108], [6.899, 6.958, 20.457], [1.518, 7.163, 20.674], [0.553, 7.5, 16.797], [4.264, 5.378, 18.878], [1.252, 2.548, 12.527], [4.006, 10.166, 15.713], [6.013, 7.614, 14.367], [8.194, 1.444, 13.975], [3.211, 6.346, 16.123], [2.472, 9.556, 16.496], [10.116, 8.575, 14.012], [1.567, 3.991, 17.288], [9.044, 6.342, 14.937], [3.604, 1.229, 14.796], [2.357, 7.673, 17.218], [9.331, 8.923, 18.864], [1.651, 3.784, 20.197], [7.866, 5.627, 16.566], [8.917, 1.86, 16.003], [9.252, 8.698, 16.285], [4.606, 3.642, 16.973], [7.325, 8.577, 15.244], [1.486, 10.499, 13.831], [3.075, 4.435, 16.324], [6.311, 6.047, 15.558], [1.842, 1.932, 14.213], [9.797, 5.295, 18.954], [1.349, 1.749, 18.719]]}, "run_times": ["melt and quench of 2 cells with the learned potential PET-MAD, 64 runs (170 atoms): 2,797 to 6,468 s each on 4 vCPUs (AMD EPYC, Intel Xeon).", "r²SCAN relaxation in VASP, 127 runs (170 atoms): 1,144 to 11,300 s each on 16 vCPUs (AMD EPYC, Intel Xeon).", "HSE06 single point in VASP, 4 runs (170 atoms): 1,618 to 2,633 s each on 16 vCPUs (AMD EPYC)."]}